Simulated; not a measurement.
{"material": "amorphous Ge₂₈As₂₂Se₃₆Te₁₄", "family": "selector and phase-change alloys", "design": {"base": "Se", "second": "As", "second_percent": 22, "third": "Ge", "third_percent": 28, "fourth": "Te", "fourth_percent": 14}, "nominal_atomic_percent": {"As": 22.0, "Ge": 28.0, "Se": 36.0, "Te": 14.0}, "method": "One cell of this glass, which learned potentials quenched from the melt and DFT then relaxed. One cell's values scatter about the glass's. The melts were cooled under a load, which was chosen to bring six trial glasses near their measured densities. So fast a quench leaves more disorder than a real glass has, and the composition may really crystallise or unmix. VASP then calculated the cells in r²SCAN+rVV10 at one k-point, without spin. A cell counts as relaxed if no force is over 0.15 eV/Å. A learned potential proposes how the ions follow a strain or a field, and directions in which it slides are pinned. That can leave one cell's modulus a fifth too high. The moduli are Voigt's averages, an upper bound. Neighbours are counted within 0.4 Å of the sum of their covalent radii but not across four-membered rings, and their means are over the atoms. The mean bond length averages each kind of bond's median. The formation energy is from the elements' crystals and molecules, whose runs had their own cutoff and k-meshes, with no correction. The electrons' responses are plain r²SCAN's. The spectrum is of independent electrons on a finer mesh, with the empty bands raised by HSE06's shift. Tauc's line is fitted where α is 100,000 to 400,000 per cm. The index is at 1550 nm, from that spectrum alone. The index leaves out the defects' absorption, below the Tauc gap or under 0.25 eV in r²SCAN. A nearly gapless cell's index can be a fifth from the others'.", "check_against_measurements": {"summary": "Against measurements on chalcogenide films and glasses, this method's mean error, and its root-mean-square error in a change, were: density 3% low and 4% (32 cases, and 1 with no value); Young's modulus 14% low and 20% (32 cases); index 7% high and 11% (18 cases); dielectric constant κ 4% high and 24% (8 cases, and 2 with no value); Tauc gap 22% low and 29% (27 cases). Over amorphous materials of all sorts, they were 1% high and 2% for 50 bond lengths, and 1% high and 13% for 53 coordination numbers. Between like materials the Tauc gap did no better than predicting no change. There were too few cases to judge dielectric constant κ. No formation energy or thermal conductivity was compared.", "properties": {"density": {"bar": "met", "least_change_taken_as_resolved": "10%"}, "Young's modulus": {"bar": "missed, with an error in a change of 20%, against a bar of 13% and 44% for predicting no change", "least_change_taken_as_resolved": "22%"}, "refractive index": {"bar": "missed, with an error in a change of 11%, against a bar of 3.5% and 22% for predicting no change", "least_change_taken_as_resolved": "13%"}, "mean bond length": {"bar": "missed, with an error in a change of 2.7% among films, against a bar of 2% and 22% for predicting no change", "least_change_taken_as_resolved": "4%"}, "mean coordination number": {"bar": "missed, with an error in a change of 13% (15% among films), against a bar of 10% and 69% for predicting no change", "least_change_taken_as_resolved": "17%"}}, "failed": {"Tauc gap, between like materials": "an error in a change of 29%, against a bar of 9% and 24% for predicting no change"}}, "atoms_in_the_cell": {"As": 22, "Ge": 28, "Se": 36, "Te": 14}, "density_g_per_cm3": 4.616, "youngs_modulus_gpa": 20.961, "mean_coordination": 2.8, "mean_bond_length_angstrom": 2.47, "formation_energy_ev_per_atom": -0.072, "bulk_modulus_gpa": 15.644, "shear_modulus_gpa": 8.209, "failures": [], "structure_from_the_learned_potential": {"cubic_cell_side_angstrom": 14.374, "positions_angstrom": {"As": [[6.233, 6.824, 3.678], [10.962, 5.327, 1.775], [6.676, 7.378, 7.683], [8.128, 8.45, 3.746], [11.098, 14.028, 6.91], [9.693, 3.331, 6.674], [5.052, 13.901, 7.473], [11.522, 0.76, 9.094], [13.206, 11.382, 5.196], [12.115, 8.096, 7.096], [12.708, 4.825, 3.431], [7.258, 5.918, 5.768], [4.201, 1.852, 7.483], [6.527, 14.045, 0.135], [11.544, 1.87, 5.804], [9.438, 6.806, 5.022], [0.028, 5.832, 1.978], [11.726, 8.557, 9.476], [9.2, 8.498, 1.491], [9.407, 4.807, 3.61], [7.502, 14.341, 7.205], [7.228, 4.914, 2.479]], "Ge": [[12.455, 4.286, 10.731], [7.966, 6.498, 0.758], [5.976, 13.356, 3.472], [0.002, 4.552, 8.412], [14.142, 9.447, 6.432], [0.943, 7.65, 11.791], [4.195, 0.021, 13.426], [2.843, 3.441, 0.521], [9.75, 2.386, 8.973], [3.823, 11.226, 3.375], [12.923, 2.463, 2.722], [2.379, 9.49, 0.547], [11.355, 12.645, 14.325], [2.888, 12.398, 12.553], [7.338, 6.794, 11.673], [1.612, 1.977, 5.636], [4.806, 6.575, 11.488], [11.842, 10.993, 8.774], [13.954, 10.666, 12.786], [4.392, 6.509, 13.97], [3.14, 6.661, 8.885], [9.31, 8.34, 9.411], [8.02, 0.395, 11.475], [11.197, 13.181, 3.345], [4.682, 13.811, 9.935], [2.689, 8.592, 5.88], [13.929, 4.545, 14.262], [10.262, 13.914, 10.828]], "Se": [[0.721, 8.061, 4.697], [11.62, 10.58, 13.131], [8.551, 5.339, 13.128], [2.904, 12.238, 10.171], [4.132, 4.821, 10.002], [3.03, 7.377, 1.398], [0.633, 12.722, 13.284], [11.404, 7.673, 1.982], [4.572, 9.504, 4.824], [7.771, 1.473, 13.565], [12.999, 2.376, 0.32], [5.034, 4.234, 0.022], [3.891, 8.439, 10.283], [1.933, 0.942, 7.756], [6.261, 7.975, 14.324], [1.613, 4.363, 13.105], [3.94, 2.258, 5.092], [3.741, 13.361, 4.364], [0.184, 8.852, 14.245], [10.779, 1.479, 3.494], [5.744, 11.47, 2.0], [12.079, 5.142, 8.516], [10.337, 3.358, 11.139], [12.992, 13.12, 1.618], [11.72, 14.307, 12.652], [0.047, 3.005, 10.204], [0.764, 6.765, 9.041], [8.138, 9.323, 7.553], [12.819, 5.914, 12.509], [1.822, 10.0, 7.578], [3.714, 6.559, 6.604], [8.249, 8.984, 11.462], [0.26, 9.768, 10.724], [1.767, 10.985, 2.272], [3.835, 10.287, 13.261], [6.344, 0.94, 2.183]], "Te": [[3.984, 1.556, 11.328], [10.919, 10.364, 6.149], [2.552, 0.91, 0.848], [0.249, 0.72, 3.775], [2.066, 4.411, 2.843], [8.295, 5.846, 9.239], [9.5, 11.714, 9.769], [6.521, 12.636, 11.366], [13.619, 13.235, 6.979], [9.324, 12.56, 1.514], [7.387, 2.284, 5.927], [0.667, 4.36, 5.951], [7.785, 12.631, 5.163], [7.255, 2.127, 9.717]]}}, "structure_relaxed_by_dft": {"cubic_cell_side_angstrom": 14.406, "positions_angstrom": {"As": [[6.117, 6.823, 3.846], [10.851, 5.306, 1.759], [6.767, 7.244, 7.823], [8.019, 8.452, 3.821], [11.122, 14.026, 6.902], [9.704, 3.325, 6.651], [5.074, 13.817, 7.47], [11.563, 0.728, 9.054], [13.146, 11.378, 5.125], [12.155, 8.102, 7.158], [12.686, 4.889, 3.385], [7.286, 5.857, 5.834], [4.214, 1.762, 7.526], [6.492, 14.154, 0.037], [11.554, 1.844, 5.8], [9.426, 6.81, 5.006], [14.338, 5.863, 1.85], [11.893, 8.58, 9.562], [8.996, 8.504, 1.533], [9.286, 4.786, 3.622], [7.53, 14.282, 7.143], [7.058, 4.972, 2.528]], "Ge": [[12.421, 4.198, 10.805], [7.784, 6.491, 0.75], [6.021, 13.509, 3.363], [0.038, 4.545, 8.528], [14.138, 9.459, 6.359], [2.065, 8.361, 11.966], [4.165, 0.106, 13.425], [2.804, 3.384, 0.557], [9.774, 2.349, 8.946], [3.851, 11.41, 3.453], [12.916, 2.505, 2.722], [2.271, 9.579, 0.899], [11.433, 12.616, 14.256], [2.856, 12.482, 12.588], [7.288, 6.734, 11.867], [1.599, 2.101, 5.606], [4.82, 6.126, 11.488], [11.9, 11.025, 8.881], [14.116, 10.663, 12.866], [3.876, 6.532, 14.082], [3.2, 6.591, 8.8], [9.492, 8.192, 9.543], [8.075, 0.395, 11.448], [11.236, 13.122, 3.261], [4.742, 13.828, 9.975], [2.682, 8.74, 5.834], [13.901, 4.462, 14.228], [10.285, 13.895, 10.773]], "Se": [[0.76, 8.201, 4.563], [11.746, 10.588, 13.003], [8.622, 5.285, 13.303], [2.922, 12.287, 10.209], [4.495, 4.74, 9.427], [3.368, 7.885, 1.994], [0.635, 12.799, 13.368], [11.218, 7.681, 1.964], [4.617, 9.771, 4.986], [7.767, 1.537, 13.502], [12.894, 2.345, 0.342], [4.931, 4.255, 0.081], [4.108, 8.311, 10.231], [1.894, 0.961, 7.688], [6.093, 7.842, 14.082], [1.564, 4.218, 13.12], [3.954, 2.425, 5.19], [3.856, 13.578, 4.4], [0.136, 8.947, 0.094], [10.816, 1.458, 3.494], [5.679, 11.601, 1.926], [12.141, 5.165, 8.635], [10.268, 3.297, 11.132], [13.021, 13.14, 1.54], [11.744, 14.312, 12.611], [14.326, 2.839, 10.188], [0.896, 6.644, 9.337], [8.28, 9.178, 7.692], [12.711, 5.765, 12.588], [1.725, 10.053, 7.558], [3.74, 6.724, 6.513], [8.461, 8.826, 11.593], [0.523, 9.931, 10.783], [1.777, 11.366, 2.37], [3.574, 10.236, 13.307], [6.404, 1.055, 2.094]], "Te": [[4.041, 1.607, 11.286], [10.925, 10.357, 6.283], [2.489, 0.858, 0.875], [0.286, 0.829, 3.701], [2.017, 4.574, 2.776], [8.46, 5.757, 9.239], [9.465, 11.702, 9.738], [6.548, 12.669, 11.479], [13.638, 13.201, 6.908], [9.388, 12.467, 1.412], [7.44, 2.204, 5.877], [0.607, 4.457, 6.022], [7.811, 12.659, 5.038], [7.258, 2.047, 9.635]]}}, "run_times": ["melt and quench on a learned NEP in LAMMPS, and an anneal on PET-MAD-S 1.6, 6 runs (100 atoms): 1,270 to 1,342 s each on 4 vCPUs (AMD EPYC).", "r²SCAN+rVV10 relaxation in VASP, 6 runs (100 atoms): 810 to 2,263 s each on 16 vCPUs (AMD EPYC).", "r²SCAN response to a field in VASP, 4 runs (100 atoms): 1,163 to 3,202 s each on 16 vCPUs (AMD EPYC, Intel Xeon).", "r²SCAN+rVV10 force constants in VASP, 4 runs (100 atoms): 345 to 596 s each on 16 vCPUs (AMD EPYC, Intel Xeon).", "r²SCAN+rVV10 elastic constants in VASP, 6 runs (100 atoms): 570 to 1,208 s each on 16 vCPUs (AMD EPYC, Intel Xeon).", "HSE06 levels in VASP, 4 runs (100 atoms): 170 to 384 s each on 16 vCPUs (AMD EPYC, Intel Xeon).", "r²SCAN optical spectrum in VASP, 4 runs (100 atoms): 355 to 652 s each on 16 vCPUs (AMD EPYC, Intel Xeon)."]}